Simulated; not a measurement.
{"formula": "InP4N7", "space_group": "Pmn2_1", "property": "band gap", "method": {"name": "HSE06, without phonons or spin–orbit coupling, but for the values that name the coupling", "program": "dft", "known_error": "In our tests on 150 semiconductors to which it gave 1 to 4 eV, HSE06 missed the measured gap by 0.3 eV on average, and was up to about 1 eV too narrow in ionic ones."}, "notes": ["HSE06's band edges were sought on its k-mesh, at points where the ground state's bands lie at or near their edges, and where its own levels pointed to a narrower gap. So a place that symmetry doesn't fix is usually taken from those bands, and is only rough.", "Coordinates of k are in the reciprocal axes of the conventional cell."], "values": {"band_gap_eV": 3.77, "gap_type": "indirect, but nearly direct", "valence_top_at": "near k = (0, 0.35, 0.08)", "conduction_bottom_at": "zone-boundary point k = (0, 0.5, 0)", "least_direct_gap_eV": 3.79, "least_direct_gap_at": "zone-boundary point k = (0, 0.5, 0)", "band_gap_with_spin_orbit_eV": 3.76}, "structure": {"cell": {"a": 12.233, "b": 4.982, "c": 4.672}, "sites": [["In", "2a", 0, 0.1729, 0], ["P", "4b", 0.119, 0.673, 0.4816], ["P", "4b", 0.2477, 0.8212, 0.9547], ["N", "2a", 0, 0.7485, 0.3692], ["N", "4b", 0.1345, 0.7532, 0.8101], ["N", "4b", 0.1511, 0.3699, 0.4084], ["N", "4b", 0.2133, 0.8794, 0.3066]], "relaxed_in": "r²SCAN", "starting_structure": "a calculated one from the Alexandria database"}, "ground_state": {"method": "r²SCAN", "program": "dft", "energy_above_hull_meV_per_atom": 61, "band_gap_eV": 3.23, "magnetic_order": "none"}, "notes_on_the_results": {"notes": ["At their nearest, the two edges' k-points lie 0.22 Å⁻¹ apart.", "The gap with spin–orbit coupling is HSE06's, less the 0.01 eV that the coupling takes from the gap in r²SCAN on this structure."]}, "run_times": {"this_property": ["HSE06 single point with band energies (24 atoms, 18 k-points, bands at 10 k-points): 32 s on 16 vCPUs (AMD EPYC).", "r²SCAN+SOC single point with band energies (24 atoms, 32 k-points, with a search for the band edges over many further k-points): 70 s on 16 vCPUs (AMD EPYC).", "Together these used 27 vCPU-minutes.", "Of these, the runs added for a study of the band edges with spin–orbit coupling (methods run: r²SCAN+SOC) used 19 vCPU-minutes.", "A calculation may also rest on runs that weren't added for it."]}}